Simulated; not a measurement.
{"formula": "Cr2O5", "space_group": "Pmmn", "property": "Bader charges", "method": {"name": "r²SCAN+U+rVV10 (U = 1 eV on Cr), with Bader's analysis of the density", "program": "our DFT code", "known_error": "In our tests on over 100 crystals, our DFT code's and VASP's mean charges of an element differed by 0.01 e in the median, and by about 0.3 e at most, in perchlorates, where our DFT code's match a calculation with all the electrons."}, "notes": ["Sites are numbered by element in the order of the structure's list, and are given only where an element's atoms differ by 0.05 e or more.", "A Bader charge is not an oxidation state: in a salt it's usually smaller, and in an alloy it also counts how the atoms share the space.", "Our own script averages the atoms' charges, and gives any maximum of the density on a bond between two like atoms of a non-metal or metalloid to those atoms.", "The remaining notes are on the crystal's structure and ground state.", "In our tests on oxides, the gap in r²SCAN with a U missed measured ones by 0.5 eV on average, and was about as often too wide as too narrow.", "r²SCAN+U+rVV10 can choose the wrong magnetic order, or give one to a crystal that really has none."], "caution": "The crystal's structure or ground state is in some doubt; see the notes after the results.", "structure": {"origin_choice": 2, "cell": {"a": 3.588, "b": 10.803, "c": 4.56}, "sites": [["Cr", "4e", 0.25, 0.0971, 0.1209], ["O", "2a", 0.25, 0.25, 0.9892], ["O", "4e", 0.25, 0.1013, 0.4597], ["O", "4e", 0.25, 0.5693, 0.9887]], "relaxed_in": "r²SCAN+U+rVV10 (U = 1 eV on Cr)", "starting_structure": "a calculated one from the Alexandria database"}, "values": {"mean_charges_e": {"Cr": 2.15, "O": -0.86}, "charges_of_unlike_sites_e": {"O1": -0.94, "O2": -0.63, "O3": -1.05}, "mean_basin_volumes_Å3": {"Cr": 7.0, "O": 14.4}}, "ground_state": {"method": "r²SCAN+U+rVV10", "program": "our DFT code", "energy_above_hull_meV_per_atom": 111, "magnetic_order": "antiferromagnetic"}, "notes_on_the_results": {"notes": ["The basins leave out 3% of the cell, where the density is under 0.001 electrons per bohr³.", "The remaining notes are on the crystal's structure and ground state.", "Only estimates put some other structures of this formula higher, so one may still be lower. They rest on stored DFT results in our DFT code's r²SCAN+U, shifted by a fit to the scale of our DFT code's r²SCAN+U+rVV10. Only the shift depends on structures that a learned potential relaxed."]}, "run_times": {"this_property": ["Our DFT code, r²SCAN+U+rVV10 single point with Bader charges (14 atoms, 216 k-points, spin-polarised): 27 s on 16 vCPUs (AMD EPYC)."]}}